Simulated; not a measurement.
{"formula": "CsCrV2O7", "space_group": "P2/c", "property": "lattice thermal conductivity", "of": {"temperature_K": 600}, "method": {"name": "the phonons' Boltzmann equation with three-phonon, four-phonon and isotope scattering but none by spins, and wave-like tunnelling between branches, on forces from r²SCAN+U", "program": "The DFT code, phono3py 4.13 and FourPhonon 1.3, with our own scripts for the force constants", "known_error": "In our test of r²SCAN near 300 K on 44 crystals that are bonded in three dimensions, it lay typically 13% above single crystals' measured values and 50% above polycrystals', and one in ten was off by a factor of 2. None of those was a metal or a magnet, or held hydrogen."}, "notes": ["The crystal is taken as perfectly ordered, and any mixing of its elements on one kind of site, as in a solid solution, would usually lower the conductivity, and greatly if their masses differ widely.", "The conductivity is a mean over directions, for the perfect lattice as it is at 0 K, whether or not that survives to this temperature.", "The force constants were fitted to the forces in 70 randomly displaced supercells, with Born charges found by perturbation theory with PBEsol+U, on the crystal as relaxed in that, with a U of 2.8 eV on Cr and 2.4 eV on V.", "The forces are those of the ferromagnetic state that was calculated, at 0 K. Heat that the spins carry is left out, and so is their scattering of phonons. That scattering would lower the lattice's part, above all where the spins are disordered. In our test at 300 K, MnF₂, MnO and MnTe, and NiO and Fe₂O₃ with a U, came out at 0.7 to 1.4 times their measured conductivities, but Cr₂O₃ at 3.4 times.", "The strongest bonds set the cubic forces' share, which says little of a loosely held atom.", "The carriers' medians are weighted by the heat that each mode carries, and that of the free path needn't be the product of the other two. These medians follow whichever modes still carry the heat, so more scattering can raise them.", "The carriers' speed along a direction is only its part that way, and the figures that name no direction are of the mean.", "Branches are counted from the lowest at each wavevector.", "The phonons' mesh has 315 wavevectors, and a listed mode's share of the heat is that of all its equivalent wavevectors together. The modes nearest Γ also stand for the longer waves that the mesh misses, so their shares, and those of the lowest frequencies, depend on the mesh.", "Tunnelling between branches is in the conductivity, and is left out of the shares of the heat and of the medians.", "An element's sites are numbered in the order in which the structure lists them.", "The heat capacity and the diffusivity too are the vibrations' alone.", "Wavevectors q are in the reciprocal axes of the conventional cell.", "The remaining notes are on the crystal's structure and ground state.", "In our tests on oxides, the gap in r²SCAN with a U missed measured ones by 0.5 eV on average, and was about as often too wide as too narrow.", "r²SCAN+U can choose the wrong magnetic order, or give one to a crystal that really has none."], "caution": "The crystal's structure or ground state is in some doubt; see the notes after the results.", "values": {"conductivity_W_per_m_K": 2.0, "conductivity_by_axis_W_per_m_K": {"a": 0.89, "b": 2.3, "c": 3.0}, "principal_conductivities_W_per_m_K": [0.81, 2.3, 3.0], "isotopically_pure_conductivity_W_per_m_K": 2.0, "conductivity_in_100_nm_grains_W_per_m_K": 1.8, "conductivity_by_axis_within_one_100_nm_grain_W_per_m_K": {"a": 0.73, "b": 2.0, "c": 2.7}, "frequency_below_which_heat_is_carried_in_100_nm_grains_cm-1": {"50%": 86, "90%": 392}, "percent_of_heat_by_the_lowest_three_branches_in_100_nm_grains": 35, "lattice_thermal_diffusivity_mm2_per_s": 0.72, "isochoric_heat_capacity_MJ_per_m3_K": 2.83, "heat_carriers": {"median_free_path_nm": 5.6, "median_speed_km_per_s": 2.1, "median_lifetime_ps": 3.2, "percent_of_heat_capacity_that_carries_half_the_heat": 1.8}, "heat_carriers_along_the_best_direction": {"median_speed_km_per_s": 1.8, "median_lifetime_ps": 2.4, "percent_of_heat_capacity_that_carries_half_the_heat": 1.7}, "heat_carriers_along_the_worst_direction": {"median_speed_km_per_s": 1.6, "median_lifetime_ps": 9.6, "percent_of_heat_capacity_that_carries_half_the_heat": 0.14}, "frequency_below_which_heat_is_carried_cm-1": {"50%": 74, "90%": 365}, "percent_of_heat_by_frequency_cm-1": {"0 to 100": 63, "100 to 200": 17, "200 to 300": 6, "300 to 400": 6, "400 to 500": 2, "500 to 600": 3, "over 600": 4}, "percent_of_heat_by_branch": {"1": 17, "2": 15, "3": 11, "4": 5, "5": 4, "6": 5, "7 to 66": 44}, "modes_that_carry_the_most_heat": [{"branch": 3, "at": "q = (0, 1/9, 0)", "equivalent_wavevectors": 2, "frequency_cm-1": 45, "speed_km_per_s": 5.0, "lifetime_ps": 12, "percent_of_heat": 3.3}, {"branch": 3, "at": "q = (1/5, 0, 0)", "equivalent_wavevectors": 2, "frequency_cm-1": 28, "speed_km_per_s": 3.5, "lifetime_ps": 21, "percent_of_heat": 2.9}, {"branch": 2, "at": "q = (0, 0, 1/7)", "equivalent_wavevectors": 2, "frequency_cm-1": 25, "speed_km_per_s": 3.4, "lifetime_ps": 24, "percent_of_heat": 2.8}, {"branch": 2, "at": "q = (0, 1/9, 1/7)", "equivalent_wavevectors": 4, "frequency_cm-1": 39, "speed_km_per_s": 3.0, "lifetime_ps": 12, "percent_of_heat": 2.0}, {"branch": 2, "at": "q = (1/5, 1/9, 0)", "equivalent_wavevectors": 4, "frequency_cm-1": 32, "speed_km_per_s": 3.1, "lifetime_ps": 11, "percent_of_heat": 1.9}, {"branch": 2, "at": "q = (0, 1/9, 0)", "equivalent_wavevectors": 2, "frequency_cm-1": 29, "speed_km_per_s": 3.3, "lifetime_ps": 15, "percent_of_heat": 1.9}, {"branch": 3, "at": "q = (0, 0, 1/7)", "equivalent_wavevectors": 2, "frequency_cm-1": 44, "speed_km_per_s": 4.6, "lifetime_ps": 8.3, "percent_of_heat": 1.7}, {"branch": 1, "at": "q = (1/5, 1/9, 0)", "equivalent_wavevectors": 4, "frequency_cm-1": 25, "speed_km_per_s": 2.1, "lifetime_ps": 19, "percent_of_heat": 1.6}], "heat_capacity_weighted_anharmonic_linewidth_percent_of_frequency": 3.5, "cubic_forces_at_classical_thermal_displacements_percent_of_harmonic": 20, "four_phonon_percent_of_heat_carrying_phonons_scattering": 14, "tunnelling_percent_of_conductivity": 23}, "structure": {"cell": {"a": 8.85, "b": 4.892, "c": 6.888, "beta": 100.51}, "sites": [["Cs", "2e", 0, 0.3826, 0.25], ["Cr", "2b", 0.5, 0.5, 0], ["V", "4g", 0.3402, 0.0044, 0.1257], ["O", "2f", 0.5, 0.7145, 0.25], ["O", "4g", 0.172, 0.1192, 0.6258], ["O", "4g", 0.3083, 0.3208, 0.0244], ["O", "4g", 0.3951, 0.1588, 0.3897]], "relaxed_in": "r²SCAN+U (U = 1 eV on Cr and 1 eV on V)", "starting_structure": "a calculated one from the Materials Project"}, "ground_state": {"method": "r²SCAN+U", "program": "dft", "energy_above_hull_meV_per_atom": 14, "magnetic_order": "ferromagnetic", "kind_of_order_is_decided_in_this_method": false}, "notes_on_the_results": {"notes": ["The direction of the lowest principal value lies along the normal to b and c.", "The conductivity would be 19% higher without four-phonon scattering, and 2% lower in the relaxation-time approximation.", "Our own correction for the longest sound waves, which phono3py's mesh samples poorly, gives 9% of the conductivity.", "The grains' walls are taken to scatter every phonon. The conductivity in grains includes 0.47 W/(m K) of tunnelling, which was calculated again with the walls' scattering added to the modes' widths. The values by axis within one grain include tunnelling.", "Tunnelling isn't calculated again for the mean values without four-phonon scattering and with one isotope of each element, but is held at 0.47 W/(m K).", "By the fitted force constants, the lowest optical mode at Γ is 51 cm⁻¹, moving the atoms mostly along a, with 98% of its kinetic energy on Cs; and the lowest mode of the waves that double the cell, at q = (1/2, 0, 0), is 35 cm⁻¹, moving the atoms mostly along c, with 38% of its kinetic energy on O (12% on O3 and 11% on O4), 34% on V and 19% on Cr. Under 40 cm⁻¹ the fit can be off by tens of cm⁻¹, and can hide a weak instability. A mode can be low because its atoms are heavy, so these shares needn't show which atom is held most loosely.", "A separate calculation of its harmonic spectrum, by frozen waves, found no imaginary mode at its own wavevectors.", "The remaining notes are on the crystal's structure and ground state.", "The magnetic order is undecided, since the lowest states are too close to rank with confidence."]}, "run_times": {"this_property": ["Drawing of randomly displaced supercells: 4 s on 4 vCPUs (AMD EPYC).", "r²SCAN+U single point, 74 runs (spin-polarised): from 21 s (88 atoms, 4 k-points) to 1.8 min (110 atoms, 12 k-points) on 16 vCPUs (AMD EPYC), summing to 57 min.", "PBEsol+U single point (22 atoms, 36 k-points, spin-polarised): 14 s on 4 vCPUs (AMD EPYC).", "PBEsol+U single point (22 atoms, 144 k-points, spin-polarised): 15 s on 16 vCPUs (AMD EPYC).", "PBEsol+U relaxation (22 atoms, 36 k-points, spin-polarised, 7 steps): 15 s on 16 vCPUs (AMD EPYC).", "PBEsol+U single point with band energies, 2 runs (22 atoms, 144 k-points, spin-polarised): 20 s (bands at 62 k-points) and 32 s (bands at 95 k-points) on 16 vCPUs (AMD EPYC).", "PBEsol+U DFPT permittivity and Born charges with their ground state (22 atoms, 48 k-points, further k-points of its own for the field's response, spin-polarised): 60 s on 16 vCPUs (AMD EPYC).", "phono3py and FourPhonon, phonon Boltzmann transport with three-phonon scattering and randomly sampled four-phonon processes, after a fit of force constants to given forces (22 atoms, 315 three-phonon q-points): 11 min on 16 vCPUs (AMD EPYC).", "Together these used 19 vCPU-hours."]}}